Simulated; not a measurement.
{"subject": "Diffusion of one Nb adatom at an A step (with a square microfacet) of Pd(111)", "series": ["Adatoms at an A step (with a square microfacet) of Pd(111), in which the adatom changes", "Nb adatoms at an A step (with a square microfacet) of metals' close-packed faces, in which the substrate's metal changes"], "substrate": "The cell has Pd₈₀ and one adatom, in 10.96 × 11.30 Å at 90°, and is 24.4 Å high. It was cut from the fcc crystal (a = 3.875 Å in PBEsol), with close-packed rows along x, and its lowest 40 atoms are held. The slab is the vicinal (3 2 2) face, whose straight steps have no kinks and lie only four or five rows apart. The clean slab was relaxed in each semilocal method, also from one random shake, which found nothing lower by over 0.02 eV. No other reconstruction was tried, whatever the real face does.", "method": {"PBEsol": "Plane-wave PAW in the DFT code, with a cutoff of 420 eV (the middle of a smooth one), 3 × 3 k-points centred on Γ, Gaussian smearing of 0.15 eV extrapolated to zero, and a dipole correction. Sites and saddles were run without spin, unless a test of each found a lower magnetic state. Each site and saddle is converged to 0.03 eV/Å on DFT's own forces, and each saddle's DFT curvature along its path is negative or nearly zero, unless a doubt says otherwise. Forces had an SCF tolerance of 1e-6 eV an atom, which is looser than the default. Each energy had the default, and the program's search for lower electronic states. In a magnetic slab that search keeps the order of the slab's moments.", "r²SCAN+rVV10": "Converged in the same way at its own lattice constant (+0.4%), with a cutoff of 450 eV. Its points began at PBEsol's, and it had no search of its own for other sites or paths.", "RPBE": "Converged in the same way at its own lattice constant (+2.7%), with a cutoff of 420 eV. Its points began at PBEsol's, and it had no search of its own for other sites or paths.", "search": "The learned potential PET-MAD-S v1.6.0, corrected to this case's 46 PBEsol points, proposed the structures. From 19 unlike places it found 5 sites and traced 5 paths between sites, and 1 exchange with one surface atom, of which DFT followed the lowest if it came within about 0.6 eV of the hops. Every energy here is DFT's, but which sites a saddle joins, and the stability of each point in other directions, rest on that corrected potential.", "left_out": "The energies have no zero-point or thermal part, and no spin–orbit coupling. The cell is neutral, and the surface has no defects but those named."}, "known_errors": ["Against 5 measured barriers along steps, r²SCAN+rVV10's median error is 35% (0.27 eV), and against 10 measured Ehrlich–Schwoebel barriers it is 0.15 eV (120% of their mean size), with 0.68 eV the worst. PBEsol's are 39% and 136%, and RPBE's 30% and 98%. Always guessing the median measured value would err by 18% and 0.05 eV (44%), so both miss our marks. It was noticed afterwards that one measured descent probably counts from a trap at the step's brink. Counted so, r²SCAN+rVV10's median error falls to 0.10 eV (85%), which still misses. Real steps have kinks, at which descent can be easier. On flat faces, mostly of metals, r²SCAN+rVV10's barriers have a median error of 26% against 87 measurements, which misses our mark of 20%.", "Against 26 measured adsorption energies of metal atoms, nearly all on metals, r²SCAN+rVV10's median error is 26% (0.53 eV; always guessing the measured median gives 15%), and it binds too strongly in 21. That misses our mark of 10%.", "A harder search from other starts, begun on another potential, was made for 7 random cases of this sort (1 slower one had not ended, and may do worse). It changed none of 27 barriers by over 0.03 eV, and 1 more had a value in only one of the searches. Rearranged structures are only met by chance, and it met one over 0.1 eV below the usual search's lowest in none of those cases.", "In 4 random cases at steps, one more layer with a finer k-mesh and more vacuum changed barriers by a mean of 0.02 eV (4% of their mean size) and at most 0.05 eV, and adsorption energies by a mean of 0.01 eV (1% or less of their mean size) and at most 0.01 eV. It changed one case's Ehrlich–Schwoebel barriers by more, from +0.09 to -0.06 eV by a hop, and from -0.07 to -0.16 by exchange. Wider terraces weren't tried. "], "meanings": "An adsorption energy is from the clean slab and the free atom, and is negative where the atom binds. The terrace's hop runs along the step, between the first and second rows behind the edge's own. A barrier for descending counts from the lowest site at the brink, or from the terrace's if the brink has none. An Ehrlich–Schwoebel barrier is the descent's saddle less that of the terrace's hop. In an exchange the adatom takes the place of an atom of the edge, and pushes it out to the step's foot. Exchange on the terrace and along the foot isn't covered, though on some (100) faces it is the terrace's easier move.", "doubts": ["Some of these results are doubtful; see the notes after them."], "energies_eV": {"barrier for hopping on the terrace": {"PBEsol": 0.073, "r²SCAN+rVV10": 0.081, "RPBE": 0.103}, "barrier for hopping along the step's foot": {"PBEsol": 0.808, "r²SCAN+rVV10": 0.795, "RPBE": 0.762}, "barrier for descending by a hop": {"PBEsol": 1.612, "r²SCAN+rVV10": 1.548, "RPBE": 1.56}, "Ehrlich–Schwoebel barrier, by a hop": {"PBEsol": 1.539, "r²SCAN+rVV10": 1.467, "RPBE": 1.457}, "barrier for descending by exchange": {"PBEsol": 0.264, "r²SCAN+rVV10": 0.314, "RPBE": 0.281}, "Ehrlich–Schwoebel barrier, by exchange": {"PBEsol": 0.191, "r²SCAN+rVV10": 0.234, "RPBE": 0.178}, "energy at the step's foot, from the terrace": {"PBEsol": -1.545, "r²SCAN+rVV10": -1.528, "RPBE": -1.331}, "adsorption energy at the step's foot": {"PBEsol": -8.542, "r²SCAN+rVV10": -7.485, "RPBE": -6.992}, "adsorption energy in the rearranged structure": {"PBEsol": -9.314}}, "agreement_between_methods": ["The barrier for hopping along the step's foot spans 0.046 eV among these 3 methods, or 6% of their mean size.", "The adsorption energy at the step's foot spans 1.550 eV among these 3 methods, or 20% of their mean size.", "Of descent by a hop and descent by exchange, descent by exchange is lower in PBEsol, r²SCAN+rVV10 and RPBE.", "They agree on the sign of each energy that more than one of them gives."], "rates_per_second": {"about": "At 25, 100, 250 and 400 °C, for crossing one copy of that saddle from the site that its barrier counts from, by transition-state theory with no tunnelling or recrossing. Every method takes PBEsol's prefactors, which treat the adatom alone, on a held slab, as a quantum harmonic oscillator. The prefactors haven't been checked against measurements, and an error of 0.1 eV in a barrier changes a rate 49-fold at 25 °C and 5.6-fold at 400 °C.", "hopping on the terrace": {"prefactor": "4.3e12, 4.2e12, 4.2e12, 4.2e12 (assumed to be that for hopping along the step's foot, so these rates may be tenfold off or more)", "note": "The barrier is under 3 kT from 25 °C in PBEsol, and from 100 °C in r²SCAN+rVV10, and from 250 °C in RPBE. The motion is then no longer by separate hops, and the rate is only a scale.", "PBEsol": "2.5e11, 4.4e11, 8.3e11, 1.2e12", "r²SCAN+rVV10": "1.8e11, 3.4e11, 7.0e11, 1.0e12", "RPBE": "7.7e10, 1.7e11, 4.3e11, 7.1e11", "fastest_over_slowest": "3.2, 2.5, 1.9, 1.7"}, "hopping along the step's foot": {"prefactor": "4.3e12, 4.2e12, 4.2e12, 4.2e12 (from vibrations of 4.5, 4.6 and 5.9 THz at the site, and 4.5 and 6.5 THz across the saddle)", "PBEsol": "9.4e-2, 5.2e1, 6.9e4, 3.8e6", "r²SCAN+rVV10": "1.6e-1, 7.8e1, 9.2e4, 4.7e6", "RPBE": "5.6e-1, 2.2e2, 1.9e5, 8.3e6", "fastest_over_slowest": "6, 4.2, 2.8, 2.2"}, "descending by a hop": {"prefactor": "2.6e12, 2.6e12, 2.5e12, 2.5e12 (from vibrations of 2.6, 5.8 and 6.7 THz at the site, and 6.0 and 6.7 THz across the saddle)", "PBEsol": "1.4e-15, 4.3e-10, 7.5e-4, 2.2e0", "r²SCAN+rVV10": "1.7e-14, 3.2e-9, 3.1e-3, 6.5e0", "RPBE": "1.1e-14, 2.2e-9, 2.4e-3, 5.3e0", "fastest_over_slowest": "12, 7.3, 4.1, 3"}, "descending by exchange": {"prefactor": "4.3e12, 4.2e12, 4.2e12, 4.2e12 (assumed to be that for hopping along the step's foot, so these rates may be tenfold off or more)", "PBEsol": "1.5e8, 1.2e9, 1.2e10, 4.4e10", "r²SCAN+rVV10": "2.1e7, 2.4e8, 4.0e9, 1.9e10", "RPBE": "7.6e7, 6.8e8, 8.3e9, 3.3e10", "fastest_over_slowest": "7, 4.7, 3, 2.4"}}, "sites_and_saddles_in_PBEsol": {"terrace site": {"nearest_neighbours_A": "1 Pd at 2.27, 1 Pd at 2.28, 1 Pd at 2.51, 1 Pd at 2.60", "distance_beyond_the_edge's_row_A": -3.38, "height_over_the_edge's_row_A": 1.54, "most_displaced_atom_of_the_slab": "Pd, by 0.44 Å", "adatom's_Bader_charge_e": 1.18, "adatom's_Hirshfeld_moment_muB": 0.0, "change_in_the_work_function_eV": -0.73, "atoms_around_the_adatom_A": "Nb 0.00 0.00 0.00; Pd -0.95 -1.69 -1.19; Pd 0.79 1.17 -1.79; Pd 1.90 -1.28 -1.03; Pd -1.97 0.88 -1.46; Pd 0.62 -1.05 -3.48; Pd 0.63 -3.75 -0.80; Pd 3.45 0.99 -1.65; Pd -0.70 3.29 -2.10; Pd -3.56 -1.41 -1.19"}, "saddle on the terrace": {"energy_over_the_terrace_site_eV": 0.073, "nearest_neighbours_A": "1 Pd at 2.27, 1 Pd at 2.28, 1 Pd at 2.36", "distance_beyond_the_edge's_row_A": -3.66, "height_over_the_edge's_row_A": 1.55, "most_displaced_atom_of_the_slab": "Pd, by 0.38 Å", "adatom's_Bader_charge_e": 1.17, "adatom's_Hirshfeld_moment_muB": 0.0, "change_in_the_work_function_eV": -0.72, "adatom's_rough_share_of_the_motion_along_the_path": 0.48, "atoms_around_the_adatom_A": "Nb 0.00 0.00 0.00; Pd -0.34 -1.96 -1.10; Pd 1.32 0.82 -1.67; Pd -1.67 0.70 -1.51; Pd 2.40 -1.58 -1.05; Pd -0.22 2.98 -2.04; Pd -3.01 -1.66 -1.13; Pd 1.11 -1.33 -3.44; Pd -1.60 -1.34 -3.48; Pd -0.23 0.98 -3.94"}, "saddle of the descent by a hop": {"energy_over_the_terrace_site_eV": 1.612, "nearest_neighbours_A": "2 Pd at 2.21", "distance_beyond_the_edge's_row_A": 0.79, "height_over_the_edge's_row_A": 1.24, "most_displaced_atom_of_the_slab": "Pd, by 0.29 Å", "adatom's_Bader_charge_e": 1.02, "adatom's_Hirshfeld_moment_muB": -0.38, "cell's_moment_muB": 0.44, "change_in_the_work_function_eV": -0.83, "adatom's_rough_share_of_the_motion_along_the_path": 0.81, "atoms_around_the_adatom_A": "Nb 0.00 0.00 0.00; Pd 1.66 0.50 -1.38; Pd -1.66 0.50 -1.38; Pd 0.00 2.67 -1.59; Pd 0.00 0.71 -3.55; Pd 1.37 -1.62 -2.99; Pd -1.37 -1.62 -2.99"}, "saddle of the descent by exchange": {"energy_over_the_terrace_site_eV": 0.264, "nearest_neighbours_A": "2 Pd at 2.27, 1 Pd at 2.39", "distance_beyond_the_edge's_row_A": -1.87, "height_over_the_edge's_row_A": 1.6, "most_displaced_atom_of_the_slab": "Pd, by 0.23 Å", "adatom's_Bader_charge_e": 1.15, "adatom's_Hirshfeld_moment_muB": 0.0, "change_in_the_work_function_eV": -0.79, "adatom's_rough_share_of_the_motion_along_the_path": 0.58, "atoms_around_the_adatom_A": "Nb 0.00 0.00 0.00; Pd -1.60 0.15 -1.61; Pd 1.60 0.15 -1.61; Pd 0.00 -2.17 -1.00; Pd 0.00 2.36 -1.86; Pd -2.77 -2.20 -1.14; Pd 2.77 -2.20 -1.14; Pd 0.00 0.40 -3.86; Pd -1.36 -1.95 -3.42; Pd 1.36 -1.95 -3.42"}, "site at the step's foot": {"energy_over_the_terrace_site_eV": -1.545, "nearest_neighbours_A": "2 Pd at 2.40, 2 Pd at 2.49, 1 Pd at 2.54", "distance_beyond_the_edge's_row_A": 2.19, "height_over_the_edge's_row_A": -0.26, "most_displaced_atom_of_the_slab": "Pd, by 0.18 Å", "adatom's_Bader_charge_e": 1.29, "adatom's_Hirshfeld_moment_muB": 0.0, "change_in_the_work_function_eV": -0.36, "atoms_around_the_adatom_A": "Nb 0.00 0.00 0.00; Pd 1.46 0.06 -1.90; Pd -1.46 0.06 -1.90; Pd 1.39 2.06 -0.06; Pd -1.39 2.06 -0.06; Pd 0.00 -2.20 -1.26; Pd 0.00 2.41 -2.42; Pd 2.76 -2.27 -1.42; Pd -2.76 -2.27 -1.42"}, "saddle along the step's foot": {"energy_over_the_terrace_site_eV": -0.736, "nearest_neighbours_A": "1 Pd at 2.29, 2 Pd at 2.45, 1 Pd at 2.50", "distance_beyond_the_edge's_row_A": 2.81, "height_over_the_edge's_row_A": -0.43, "most_displaced_atom_of_the_slab": "Pd, by 0.36 Å", "adatom's_Bader_charge_e": 1.26, "adatom's_Hirshfeld_moment_muB": 0.0, "change_in_the_work_function_eV": -0.36, "adatom's_rough_share_of_the_motion_along_the_path": 0.64, "atoms_around_the_adatom_A": "Nb 0.00 0.00 0.00; Pd 0.00 0.80 -2.15; Pd -1.39 -1.60 -1.24; Pd 1.39 -1.60 -1.24; Pd 0.00 2.50 -0.03; Pd -2.73 0.70 -1.74; Pd 2.73 0.70 -1.74; Pd -2.74 2.77 -0.08; Pd 2.74 2.77 -0.08; Pd 0.00 -1.28 -3.77; Pd 0.00 -3.95 -0.91; Pd -1.39 3.08 -2.38; Pd 1.39 3.08 -2.38"}, "rearranged structure": {"energy_over_the_terrace_site_eV": -2.316, "nearest_neighbours_A": "1 Pd at 2.50, 1 Pd at 2.53, 1 Pd at 2.54, 1 Pd at 2.60, 1 Pd at 2.63, 2 Pd at 2.67, 1 Pd at 2.72", "distance_beyond_the_edge's_row_A": 0.01, "height_over_the_edge's_row_A": -0.15, "most_displaced_atom_of_the_slab": "Pd, by 2.54 Å, with its neighbours 1 Nb at 2.53, 1 Pd at 2.60, 1 Pd at 2.69, 1 Pd at 2.71 Å", "adatom's_Bader_charge_e": 1.4, "adatom's_Hirshfeld_moment_muB": 0.0, "change_in_the_work_function_eV": -0.22, "atoms_around_the_adatom_A": "Nb 0.00 0.00 0.00; Pd -1.35 0.26 -2.09; Pd -1.17 -2.13 0.69; Pd 1.40 0.28 -2.10; Pd 0.10 -2.06 -1.58; Pd -1.31 2.28 -0.18; Pd 2.66 -0.03 0.22; Pd 1.37 2.29 -0.18; Pd -2.71 0.02 0.23; Pd 0.02 2.62 -2.56; Pd -2.74 -2.07 -1.53; Pd 2.80 -2.09 -1.51"}}, "clean_surface": {"work_function_eV": {"PBEsol": 5.22, "r²SCAN+rVV10": 5.1, "RPBE": 4.89}, "largest_Hirshfeld_moment_of_an_atom_muB": {"PBEsol": 0.0, "r²SCAN+rVV10": 0.48, "RPBE": 0.37}}, "free_atom": {"moment_muB": {"PBEsol": 5.0, "r²SCAN+rVV10": 5.0, "RPBE": 5.0}, "has_fractional_occupations_in": ["PBEsol"]}, "notes_on_the_results": {"doubts": ["The search met a structure in which the atom has gone beneath the surface, or displaced or reacted with its atoms, and which is 0.77 eV lower in PBEsol. So any barriers are those of a metastable adatom. In PBEsol that structure is the exchange's end.", "For the saddle on the terrace, saddle of the descent by exchange, site at the step's foot and saddle along the step's foot, the program warned in RPBE that it couldn't confirm the electronic state as the lowest.", "The clean slab is magnetic in r²SCAN+rVV10 (up to 0.48 μB on an atom) and RPBE (up to 0.37 μB on an atom), but not in PBEsol. That magnetism may be an error of the functional, which its values then carry."]}, "run_times": ["r²SCAN+rVV10 relaxation of a bulk metal in the DFT code (1 atoms): 9 s on 8 vCPUs (AMD EPYC).", "r²SCAN+rVV10 relaxation of a clean slab (80 atoms): 2,208 s on 16 vCPUs (AMD EPYC).", "PBEsol relaxation of a bulk metal in the DFT code (1 atoms): 7 s on 8 vCPUs (AMD EPYC).", "PBEsol relaxation of a clean slab, 2 runs (80 atoms): 190 to 697 s each on 16 vCPUs (Intel Xeon).", "search for sites and paths on the learned potential PET-MAD-S v1.6.0 (81 atoms): 284 s on 8 vCPUs (Intel Xeon).", "PBEsol single points that steer the search in the DFT code, 7 runs (81 atoms): 11 to 28 s each on one H100.", "search for sites and paths on the learned potential PET-MAD-S v1.6.0, corrected to the DFT points so far, 5 runs (81 atoms): 234 to 602 s each on 8 vCPUs (AMD EPYC, Intel Xeon).", "PBEsol points that settle a minimum, and its search for lower states, in the DFT code, 6 runs (81 atoms): 35 to 63 s each on one H100.", "PBEsol points that settle a saddle, and its search for lower states, in the DFT code, 5 runs (81 atoms): 43 to 86 s each on one H100.", "PBEsol single point of a clean slab, with the search for lower states, in the DFT code (80 atoms): 1,566 s on 16 vCPUs (Intel Xeon).", "PBEsol states of a free atom in the DFT code (1 atoms): 28 s on 8 vCPUs (AMD EPYC).", "PBEsol single points for the adatom's vibrations in the DFT code, 4 runs (81 atoms): 22 to 44 s each on one H100.", "r²SCAN+rVV10 single point of a clean slab, with the search for lower states, in the DFT code (80 atoms): 817 s on 16 vCPUs (Intel Xeon 6975P-C).", "r²SCAN+rVV10 states of a free atom in the DFT code (1 atoms): 89 s on 8 vCPUs (AMD EPYC).", "r²SCAN+rVV10 points that settle a minimum, and its search for lower states, in the DFT code, 2 runs (81 atoms): 46 to 86 s each on one H100.", "r²SCAN+rVV10 points that settle a saddle, and its search for lower states, in the DFT code, 5 runs (81 atoms): 58 to 88 s each on one H100.", "RPBE relaxation of a bulk metal in the DFT code (1 atoms): 12 s on 8 vCPUs (AMD EPYC).", "RPBE relaxation of a clean slab, 2 runs (80 atoms): 157 to 721 s each on 16 vCPUs (AMD EPYC 9755).", "RPBE single point of a clean slab, with the search for lower states, in the DFT code (80 atoms): 716 s on 16 vCPUs (AMD EPYC 9755).", "RPBE states of a free atom in the DFT code (1 atoms): 17 s on 8 vCPUs (AMD EPYC).", "RPBE points that settle a minimum, and its search for lower states, in the DFT code, 2 runs (81 atoms): 73 to 98 s each on one H100.", "RPBE points that settle a saddle, and its search for lower states, in the DFT code, 5 runs (81 atoms): 71 to 82 s each on one H100."]}